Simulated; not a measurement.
{"formula": "Rb2KH3", "space_group": "Immm", "property": "orbital make-up of the electronic states", "method": {"name": "r²SCAN+rVV10, with Löwdin's projections of the states", "program": "our DFT code", "known_error": "In our tests on 61 crystals, our DFT code and VASP agreed within 0.05 eV on a centre and 1 point on a share nine times in ten, but another choice of orbitals often changes a share by 10 to 60% of itself, and typically moves a centre by 0.1 eV, or by 0.3 for an early metal's d and 0.7 for a metal's p."}, "notes": ["Our DFT code projects the states on free atoms' orbitals, made orthogonal by Löwdin's method, and our own script averages over energy, so counts and shares are approximate.", "A shell's centre is the mean energy of the middle 80% of its filled states, over all its element's atoms, and its marks are the means around their 10% and 90% points. Its count includes its share of the bonds, so a formally empty shell has one too.", "Energies are from the valence-band top, and states are counted down to −12 eV, or −17 for Rb 4p and K 3p. A shell may have gaps between its marks, so its centre is a mean and needn't be a level. Weight in a distant band can pull a mark far out, and the centre too.", "The shares of the highest filled and the lowest empty state are means over any states that are degenerate with them. Those within 0.3 eV can differ, since a flatter band nearby can outweigh that state.", "These states are calculated without spin–orbit coupling, which would split Rb 4p.", "The remaining notes are on the crystal's structure and ground state.", "The gap in r²SCAN+rVV10 is typically 20 to 30% too narrow, by our tests."], "caution": "Some of these results are doubtful; see the notes after them.", "structure": {"cell": {"a": 4.117, "b": 5.854, "c": 12.408}, "sites": [["Rb", "4i", 0, 0, 0.3333], ["K", "2a", 0, 0, 0], ["H", "2d", 0.5, 0, 0.5], ["H", "4j", 0.5, 0, 0.1579]], "relaxed_in": "r²SCAN+rVV10", "starting_structure": "a calculated one from the Alexandria database"}, "values": {"filled_shells": {"Rb 4p": {"electrons_per_atom": 6.0, "centre_eV": -10.4, "lower_mark_eV": -10.6, "upper_mark_eV": -10.2}, "K 3p": {"electrons_per_atom": 6.0, "centre_eV": -13.1, "lower_mark_eV": -13.1, "upper_mark_eV": -13.0}, "H 1s": {"electrons_per_atom": 1.6, "centre_eV": -0.45, "lower_mark_eV": -1.0, "upper_mark_eV": -0.2}}, "shares_within_0.3_eV_of_the_valence_band_top_percent": {"H 1s": 90, "the rest": 10}, "shares_within_0.3_eV_of_the_conduction_band_bottom_percent": {"H 1s": 2, "the rest": 98}, "shares_of_the_highest_filled_state_percent": {"H 1s": 95, "the rest": 5}, "shares_of_the_lowest_empty_state_percent": {"the rest": 100}}, "ground_state": {"method": "r²SCAN+rVV10", "program": "our DFT code", "energy_above_hull_meV_per_atom": 4, "magnetic_order": "none"}, "notes_on_the_results": {"notes": ["The highest energy at which Rb 4p holds most of the states is −10.18 eV, and the next band begins 8.25 eV above that. The highest energy at which K 3p holds most of the states is −12.98 eV, and the next band begins 2.30 eV above that.", "The rest of the states lies in shells that aren't named, such as most elements' outer s, or in no orbital, as between the atoms. At the conduction-band bottom it is so large that the named shells are a poor description. Most metals' empty p shells aren't projected on, so their neighbours' counts and shares take in part of that weight."]}, "run_times": {"this_property": ["Our DFT code, r²SCAN+rVV10 single point with density of states (6 atoms, 7×7×7 k-mesh, 14×14×14 k-mesh for the density of states): 11 s on 16 vCPUs (AMD EPYC)."]}}